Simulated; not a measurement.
{"what": "the Si 2p XPS line, atom by atom", "series": ["the Si 2p line in this stack, by the atom's bonds and depth, with typical atoms of the commonest and the most unlike bondings", "the core lines of amorphous SiO₂ between electrodes, by the electrode", "the Si 2p line of Si in each bonding at an interface, from that of the amorphous SiO₂ there, by the stack"], "stack": "amorphous SiO₂ between Ru(0001) electrodes with 1.1 more O per nm²", "model": "The clean cell has 185 atoms and an area of 95 Å², with sides of 9.8 and 9.8 Å. It repeats the electrode and the oxide with no vacuum, so it's a shorted capacitor with two interfaces, whose outer planes of metal are 21.1 Å apart. The electrode is 5 atomic planes of hcp Ru(0001). It has r²SCAN's lattice. The oxide has 1 O atom beyond its formula for each interface. The learned potential PET-MAD melted the oxide and cooled it over 19 ps to its bulk's density, with springs that kept the electrode whole, the silica fully bonded and the layers from mixing. r²SCAN took the lowest of 2 such stacks, tried 14 local disturbances on it (none of the last round lowered it by over 0.06 eV), and relaxed its atoms and period. A later switch of two bonds lowered it by 0.7 eV, and is included. It is one model, and a real interface has many structures. A barrier comes from a straight line through the oxide's inner potentials, extended towards the metal, though in a glass they can bend. ", "method": "XPS binding energies by ΔSCF in VASP 6.6.1, with plane waves to 420 eV and PAW potentials, in the meta-GGA r²SCAN, the meta-GGA LAK and the GGA PBEsol, each self-consistent. A binding energy is the total energy with one core electron taken from one atom, less the ground state's, with the atoms held. The valence electrons relax about the hole. The hole is spherical and has no spin, and the other core electrons are frozen, so there are no multiplets, spin–orbit splittings, satellites or widths. The structures were relaxed beforehand in our DFT code's r²SCAN. The runs have the one k-point (¼, ¼, 0), 0.2 eV of Gaussian smearing and no spin. The electron goes to the Fermi level, so the cell stays neutral. The hole's periodic images are removed by this study's own model of a Gaussian charge between grounded plates, with the oxide's calculated optical permittivity. The metal's electrons screen the hole, partly on its own atom, whose gain is counted in the bands within about 1 eV of the Fermi level. Holes are made only in the metal and within about 5.5 Å of it, since in so small a cell a further one and its images can pull the oxide's conduction band down to the Fermi level. The PAW files are O, Ru_sv and Si_GW. Where mixing didn't settle, a run went on by direct minimisation, and any error from FEXCP is that first try's.", "known_errors": "Against measurements, this study's HSE06 values (r²SCAN's at metals) were off on average by 0.32 eV (28.4%) in 55 shifts of atoms at interfaces or defects (with the right sign in 50 of the 51 of 0.3 eV or more), 0.33 eV (12.1%) in 16 shifts between layers (with the right sign in 16 of the 16 of 0.3 eV or more) and 0.42 eV (42% of a typical shift of 1 eV) in 38 lines counted from another element's or from a metal's Fermi level. Our marks are 25% with nine right signs in ten for each of the first two groups, and 0.5 eV for the third. By those, the first misses. Without GeO₂'s values, whose miss led us to change Ge's PAW file, the first group was 0.29 eV (26.6%) off, and the first misses. 49 more measured values have no calculated one. A measured peak's assignment to a bonding is itself often inferred, and some were measured on another shell, as Ga's and Ge's 3d. Of the shifts in the first two groups, Si's 36 were 0.20 eV (10.8%) off. As a test of the frozen core, HSE06's shifts between gas molecules were set against all-electron ΔSCF in PySCF: Si 2p was, on average over 5 shifts, 0.26 eV (12%) too large. The oxide's binding energies include this model's interface dipole, and are probably too high: against 18 measurements, such stacks' barriers for electrons in our DFT code's HSE06 were 0.8 eV off on average (25%) with oxidised interfaces and 1.3 eV (42%) with stoichiometric ones, mostly too low. In r²SCAN, in two stacks on Ru, a 4 × 4 mesh of k-points lowered the metal's line by 0.12 to 0.13 eV, which can be most of a metal atom's shift, and six of the oxide's by up to 0.06 eV (6% of a shift of 1 eV). In four stacks, twice the area moved eight of the oxide's lines by −0.07 to +0.12 eV. It raised most those whose hole draws part of an electron into the oxide, as happens where the barrier is low. ", "conventions": "A shift is positive where the binding energy is higher, and counts from a layer's mean line in the clean stack: Si 2p from that of the amorphous SiO₂. A mean line is that of the layer's regular inner atoms, with their mean initial state and the mean screening of up to three of them. In the oxide they are those 3 to 5.5 Å from the metal, which screens them more than it would a thick film, and so unevenly that this zero is uncertain by a few tenths of an eV. A shift's initial-state part is that of the core's Kohn–Sham level in the ground state, and its final-state part is the rest, which comes from how the hole is screened. Each binding energy is calculated as a difference from the same line in a gas, and put on an absolute scale by the measured Si 2p at 107.3 eV in SiH₄ (as given in Ozaki, arXiv:1607.05544, 2016). A shift uses no measured value. Bader charges are our DFT code's, in r²SCAN, without the hole. Atoms keep their numbers in the clean stack. A depth counts from the plane that divides two layers, which an interface's own atoms can lie on either side of.", "mean_lines": [{"line": "Si 2p", "layer": "amorphous SiO₂", "inner_atoms": 11, "of_which_a_hole_counts_in_the_mean": 3, "shift_eV": "the zero", "part of the line that is screening by the other layers, in the continuum model, eV": -0.45}], "atoms_with_a_hole": [{"atom": "Si127", "place": "2.7 Å into the amorphous SiO₂ from the electrode's outer plane at interface 1", "bonds_angstrom": {"O181": 1.608, "O184": 1.621, "O139": 1.638, "O165": 1.649}, "bader_charge": 3.34, "Si 2p shift, eV": {"r²SCAN": -1.64, "LAK": -1.68, "PBEsol": -1.47}, "parts_of_PBEsol's_shift_eV": {"initial_state": -0.59, "final_state": -0.88}, "Si 2p binding energy from the Fermi level, eV": {"r²SCAN": 102.02, "LAK": 102.17, "PBEsol": 101.88}, "its_gain_of_electrons_with_the_hole_in_r²SCAN": 0.01}, {"atom": "Si85", "place": "5.0 Å into the amorphous SiO₂ from the electrode's outer plane at interface 1", "bonds_angstrom": {"O113": 1.622, "O120": 1.623, "O76": 1.66, "O142": 1.668}, "bader_charge": 3.32, "Si 2p shift, eV": {"r²SCAN": -0.2}, "parts_of_PBEsol's_shift_eV": {"final_state": -0.01}, "Si 2p binding energy from the Fermi level, eV": {"r²SCAN": 103.46, "LAK": 103.65, "PBEsol": 103.13}, "its_gain_of_electrons_with_the_hole_in_r²SCAN": 0.05}, {"atom": "Si115", "place": "5.4 Å into the amorphous SiO₂ from the electrode's outer plane at interface 1", "bonds_angstrom": {"O172": 1.626, "O164": 1.627, "O92": 1.63, "O88": 1.639}, "bader_charge": 3.36, "parts_of_PBEsol's_shift_eV": {"final_state": 0.09}, "Si 2p binding energy from the Fermi level, eV": {"r²SCAN": 103.94, "LAK": 104.15, "PBEsol": 103.6}, "its_gain_of_electrons_with_the_hole_in_r²SCAN": 0.04}, {"atom": "Si81", "place": "5.5 Å into the amorphous SiO₂ from the electrode's outer plane at interface 2", "bonds_angstrom": {"O107": 1.601, "O185": 1.609, "O137": 1.616, "O175": 1.629}, "bader_charge": 3.36, "parts_of_PBEsol's_shift_eV": {"initial_state": -0.09, "final_state": -0.08}, "Si 2p binding energy from the Fermi level, eV": {"r²SCAN": 103.47, "LAK": 103.7, "PBEsol": 103.18}, "its_gain_of_electrons_with_the_hole_in_r²SCAN": 0.0}, {"atom": "Si114", "place": "2.1 Å into the amorphous SiO₂ from the electrode's outer plane at interface 2", "bonds_angstrom": {"O166": 1.648, "O138": 1.73, "O129": 1.732, "Ru6": 2.342}, "bader_charge": 2.45, "Si 2p shift, eV": {"r²SCAN": -1.79, "LAK": -1.86, "PBEsol": -1.55}, "parts_of_PBEsol's_shift_eV": {"initial_state": -0.03, "final_state": -1.52}, "Si 2p binding energy from the Fermi level, eV": {"r²SCAN": 101.87, "LAK": 101.99, "PBEsol": 101.8}, "its_gain_of_electrons_with_the_hole_in_r²SCAN": 0.02}], "agreement_of_the_functionals_on_those_shifts": {"margin": 0.1, "all methods": {"on_each_atom's_sign": {"agree": 5, "disagree": 0}, "on_each_pair's_order": {"agree": 8, "disagree": 0, "too_close_to_tell": 2}}, "LAK against r²SCAN": {"on_each_atom's_sign": {"agree": 5, "disagree": 0}, "on_each_pair's_order": {"agree": 9, "disagree": 0, "too_close_to_tell": 1}, "mean_difference": -0.016, "mean_absolute_difference_as_percent_of_the_mean_size": 3.9, "mean_absolute_difference_in_changes_between_atoms_as_percent_of_their_mean_size": 4.5}, "PBEsol against r²SCAN": {"on_each_atom's_sign": {"agree": 5, "disagree": 0}, "on_each_pair's_order": {"agree": 8, "disagree": 0, "too_close_to_tell": 2}, "mean_difference": 0.076, "mean_absolute_difference_as_percent_of_the_mean_size": 11.7, "mean_absolute_difference_in_changes_between_atoms_as_percent_of_their_mean_size": 13.1}}, "PBEsol's initial-state shifts of all the Si atoms, with no hole": [{"layer": "amorphous SiO₂", "bonded_to": "four O", "atoms": 35, "mean_eV": -0.13, "range_eV": [-0.59, 0.41]}, {"layer": "amorphous SiO₂", "bonded_to": "three O and one Ru", "atoms": 1, "mean_eV": -0.03}], "median minutes for one hole on 32 CPUs, with each functional starting from the last one's orbitals": {"PBEsol": 11.0, "r²SCAN": 5.9, "LAK": 17.7}, "run_times": ["single points of the ground state in VASP, in PBEsol, then r²SCAN, then LAK (185 atoms): 3,720 s on 32 vCPUs (AMD EPYC).", "single points with a core hole in VASP, in PBEsol, then r²SCAN, then LAK, 5 runs (185 atoms): 1,859 to 2,432 s each on 32 vCPUs (AMD EPYC)."]}